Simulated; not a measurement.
{"formula": "Ca3IrZn3", "space_group": "C2/m", "property": "relaxed structure and formation energy", "method": {"name": "r²SCAN", "program": "dft", "known_error": "On alloys and other crystals with few anions or none in our tests, it missed measured formation enthalpies by 0.05 eV per atom and volumes by 1.5% on average. Its competing phases and elements may have used any of our builds. Put on one zero, their energies agreed within 0.13 meV per atom in nine of ten, but about one magnetic run in fifty ended in another state."}, "notes": ["A learned potential took the relaxation's first steps, and DFT finished it. No distortion of lower symmetry was looked for, except any that an order of spins or orbitals brings, so the crystal may be unstable against one.", "The values with spin–orbit coupling rest on a further run, with no atom moved. All the others leave it out.", "The hull is built from a list of measured and predicted phases of these elements, in the same method. Most of those were relaxed by a learned potential and then loosely by DFT, which in a few left the potential's cell as it was.", "In our tests the cohesive energies of 22 transition metals missed by 0.4 eV per atom on average, and a compound carries its elements' errors in proportion.", "The states at the Fermi level are averaged over about 0.1 eV.", "A label such as Ca1 counts that element's sites, in the structure's order.", "The formation energy is relative to fcc Ca, fcc Ir and hcp Zn.", "Our list of phases has no other structure of this formula, so none was compared."], "values": {"formation_energy_eV_per_atom": -0.353, "energy_above_hull_meV_per_atom": 33, "cohesive_energy_eV_per_atom": 2.89, "band_gap_eV": 0.0, "states_at_fermi_level_per_eV_per_atom": 0.54, "unenhanced_sommerfeld_coefficient_mJ_per_K2_per_mol_of_atoms": 1.28, "density_g_per_cm3": 5.15, "volume_Å3_per_atom": 23.43, "magnetic_order": "none", "formation_energy_with_spin_orbit_eV_per_atom": -0.344, "band_gap_with_spin_orbit_eV": 0.0, "states_at_fermi_level_with_spin_orbit_per_eV_per_atom": 0.54, "dimensions_of_bonding": 3, "is_polar": false, "nearest_neighbours_Å": {"Ir–Zn": 2.47, "Zn–Zn": 2.55, "Ca–Ir": 2.99, "Ca–Zn": 3.0}, "neighbours": {"Ca1": "3 Ir (2 at 3.04 and 1 at 3.18 Å), 7 Zn at 3.10 to 3.42 Å and 4 Ca (1 at 3.57, 2 at 3.72 and 1 at 3.74 Å)", "Ca2": "7 Zn at 3.06 to 3.26 Å and 5 Ca (1 at 3.82, 2 at 3.85 and 2 at 3.89 Å)", "Ca3": "2 Ir at 2.99 Å, 6 Zn at 3.00 to 3.38 Å and 5 Ca (2 at 3.72, 1 at 3.74 and 2 at 3.89 Å)", "Ir": "4 Zn (1 at 2.47, 2 at 2.53 and 1 at 2.59 Å) and 5 Ca (2 at 2.99, 2 at 3.04 and 1 at 3.18 Å)", "Zn1": "3 Ir (2 at 2.53 and 1 at 2.59 Å), 2 Zn at 3.01 Å and 6 Ca (1 at 3.10, 3 at 3.18 and 2 at 3.42 Å)", "Zn2": "2 Zn at 2.55 and 2.65 Å (121° apart) and 7 Ca at 3.06 to 3.38 Å", "Zn3": "1 Ir at 2.47 Å, 1 Zn at 2.55 Å (Ir–Zn–Zn 123°) and 7 Ca at 3.00 to 3.26 Å"}, "lowest_mixture_of_other_formulas": [{"formula": "Ca3IrZn2", "space_group": "Pnma", "share_of_atoms": 0.571, "formation_energy_eV_per_atom": -0.378, "structure_is_from": "Alexandria"}, {"formula": "Ca2IrZn3", "space_group": "P6_3/mmc", "share_of_atoms": 0.286, "formation_energy_eV_per_atom": -0.436, "structure_is_from": "Alexandria"}, {"formula": "CaZn2", "space_group": "Imma", "share_of_atoms": 0.143, "formation_energy_eV_per_atom": -0.318, "structure_is_from": "the Materials Project"}], "energy_above_that_mixture_meV_per_atom": 33}, "structure": {"cell": {"a": 10.743, "b": 4.18, "c": 15.233, "beta": 106.45}, "sites": [["Ca", "4i", 0.0225, 0, 0.3885], ["Ca", "4i", 0.1118, 0, 0.9223], ["Ca", "4i", 0.2544, 0, 0.246], ["Ir", "4i", 0.277, 0, 0.6214], ["Zn", "4i", 0.3229, 0, 0.4635], ["Zn", "4i", 0.4046, 0, 0.9227], ["Zn", "4i", 0.4512, 0, 0.7676]], "relaxed_in": "r²SCAN", "before_relaxation": {"source": "a calculated one from the Alexandria database", "space_group": "C2/m", "cell": {"a": 10.868, "b": 4.17, "c": 15.385, "beta": 106.28}, "sites": [["Ca", "4i", 0.022, 0, 0.388], ["Ca", "4i", 0.1121, 0, 0.9221], ["Ca", "4i", 0.2523, 0, 0.2456], ["Ir", "4i", 0.2787, 0, 0.623], ["Zn", "4i", 0.3253, 0, 0.4638], ["Zn", "4i", 0.4013, 0, 0.9231], ["Zn", "4i", 0.4569, 0, 0.7679]]}}, "notes_on_the_results": {"notes": ["No lower state came from starting with parallel spins."]}, "run_times": {"relaxation_and_ground_state": ["The learned potential PET-MAD, first guess at the structure, which DFT may not use (14 atoms): 12 s on 4 vCPUs (Intel Xeon).", "r²SCAN single point, 2 runs (14 atoms): 23 s (120 k-points, light settings) and 35 s (36 k-points, spin-polarised) on 4 vCPUs (AMD EPYC).", "r²SCAN single point, 3 runs (14 atoms): from 18 s (120 k-points, spin-polarised, light settings) to 50 s (288 k-points) on 16 vCPUs, summing to 90 s.", "r²SCAN relaxation, 2 runs (14 atoms): 18 s (120 k-points, 6 steps) and 25 s (288 k-points, 4 steps) on 16 vCPUs (AMD EPYC).", "r²SCAN single point with band energies (14 atoms, 144 k-points, bands at 236 k-points): 40 s on 16 vCPUs (AMD EPYC).", "r²SCAN single point with density of states (14 atoms, 98 k-points, 784-point k-mesh for the density of states): 20 s on 16 vCPUs (AMD EPYC).", "r²SCAN+SOC single point with density of states (14 atoms, 98 k-points, 784-point k-mesh for the density of states): 94 s on 16 vCPUs (AMD EPYC).", "Together these used 81 vCPU-minutes."]}}